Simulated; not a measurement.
{"formula": "C20H8Br2O2", "space_group": "P2_1/c", "property": "electric field gradients and quadrupole couplings", "method": {"name": "r²SCAN+rVV10", "program": "dft", "known_error": "In our tests on 74 crystals, 83 quadrupole couplings of various elements lay typically 10% from the measured ones, and within 25% four times in five, though small ones can be far off."}, "notes": ["The gradients are for atoms at rest. Vzz is the tensor's principal value of largest size. A coupling is the size of eQVzz/h, for the isotope's tabulated quadrupole moment Q (Stone, IAEA, INDC(NDS)-0833, 2021). A site's number counts its element's sites in the structure's order.", "Our tests had no ²H. Where water or a CH₃, NH₃ or NH₄ group turns, a measured coupling is an average, and can be far smaller."], "caution": "The crystal's structure or ground state is in some doubt; see the notes after the results.", "structure": {"cell": {"a": 3.793, "b": 13.48, "c": 13.886, "beta": 96.49}, "sites": [["C", "4e", 0.0537, 0.093, 0.4665], ["C", "4e", 0.0547, 0.7487, 0.4692], ["C", "4e", 0.0877, 0.2016, 0.4479], ["C", "4e", 0.0816, 0.5804, 0.9439], ["C", "4e", 0.0979, 0.6487, 0.4529], ["C", "4e", 0.1371, 0.0143, 0.4088], ["C", "4e", 0.1472, 0.6787, 0.9039], ["C", "4e", 0.2374, 0.6223, 0.3679], ["C", "4e", 0.2777, 0.7068, 0.8188], ["C", "4e", 0.3239, 0.6922, 0.301], ["H", "4e", 0.0281, 0.5939, 0.5045], ["H", "4e", 0.2417, 0.0268, 0.3402], ["H", "4e", 0.3459, 0.6528, 0.7662], ["H", "4e", 0.434, 0.6698, 0.2357], ["O", "4e", 0.2136, 0.2399, 0.3802], ["Br", "4e", 0.3167, 0.0144, 0.8451]], "relaxed_in": "r²SCAN+rVV10", "starting_structure": "a measured one from the Crystallography Open Database"}, "values": {"sites": {"C1": {"Vzz_1e21_V_per_m2": 2.66, "asymmetry": 0.27}, "C2": {"Vzz_1e21_V_per_m2": 2.27, "asymmetry": 0.41}, "C3": {"Vzz_1e21_V_per_m2": 4.54, "asymmetry": 0.08}, "C4": {"Vzz_1e21_V_per_m2": 2.83, "asymmetry": 0.32}, "C5": {"Vzz_1e21_V_per_m2": 3.08, "asymmetry": 0.25}, "C6": {"Vzz_1e21_V_per_m2": 3.1, "asymmetry": 0.05}, "C7": {"Vzz_1e21_V_per_m2": 2.74, "asymmetry": 0.46}, "C8": {"Vzz_1e21_V_per_m2": -3.32, "asymmetry": 0.7}, "C9": {"Vzz_1e21_V_per_m2": 2.88, "asymmetry": 0.07}, "C10": {"Vzz_1e21_V_per_m2": 3.14, "asymmetry": 0.24}, "H1": {"Vzz_1e21_V_per_m2": 2.83, "asymmetry": 0.06, "isotope": "2H", "quadrupole_coupling_size_MHz": 0.196, "highest_NQR_line_MHz": 0.15}, "H2": {"Vzz_1e21_V_per_m2": 2.83, "asymmetry": 0.05, "isotope": "2H", "quadrupole_coupling_size_MHz": 0.196, "highest_NQR_line_MHz": 0.149}, "H3": {"Vzz_1e21_V_per_m2": 2.89, "asymmetry": 0.06, "isotope": "2H", "quadrupole_coupling_size_MHz": 0.2, "highest_NQR_line_MHz": 0.153}, "H4": {"Vzz_1e21_V_per_m2": 2.82, "asymmetry": 0.06, "isotope": "2H", "quadrupole_coupling_size_MHz": 0.195, "highest_NQR_line_MHz": 0.149}, "O": {"Vzz_1e21_V_per_m2": -17.5, "asymmetry": 0.32, "isotope": "17O", "quadrupole_coupling_size_MHz": 10.8, "highest_NQR_line_MHz": 3.19}, "Br": {"Vzz_1e21_V_per_m2": 73.6, "asymmetry": 0.08, "Vzz_axis": "towards a neighbouring C", "isotope": "79Br", "quadrupole_coupling_size_MHz": 550, "highest_NQR_line_MHz": 275}}}, "ground_state": {"method": "r²SCAN+rVV10", "program": "dft", "energy_above_hull_meV_per_atom": 255, "magnetic_order": "none"}, "notes_on_the_results": {"notes": ["Among the atoms of Br, Vzz lies along 2 different directions.", "By Löwdin's projections, Br's p orbital along the axis of Vzz holds 1.20 electrons, and the two across it 1.94 each on average. These counts move charge from anions to cations, so they compare only between sites with like neighbours, and to about 0.03 electron. In our tests such counts followed large changes of a gradient, but not always those of about 10%.", "The remaining notes are on the crystal's structure and ground state.", "Its volume ends 5% smaller than in the measured structure from which it began. The calculation leaves out thermal and zero-point expansion.", "In our tests on crystals of molecules, so narrow a gap in r²SCAN+rVV10 was typically 25 to 40% narrower than HSE06's, which may itself be too narrow."]}, "run_times": {"this_property": ["r²SCAN+rVV10 single point with electric field gradients (64 atoms, 56 k-points): 41 s on 16 vCPUs (Intel Xeon).", "r²SCAN+rVV10 single point (64 atoms, 56 k-points): 54 s on 16 vCPUs (Intel Xeon).", "Together these used 25 vCPU-minutes."]}}